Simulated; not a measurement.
{"formula": "Ba2CaNpO6", "space_group": "P2_1/c", "property": "refractive index and optical absorption", "method": {"name": "r²SCAN by independent particles, moved to HSE06's gap, without excitons, local fields, phonons or spin–orbit coupling", "program": "dft", "known_error": "We have no test on magnets, and in our tests on 54 other crystals with direct gaps over 1.2 eV, it missed the refractive index measured below the gap by 3% on average."}, "notes": ["In a magnet one shift for all transitions is crude, and those within an ion's own shell, which colour many such crystals, are missing. With Np, spin–orbit coupling could lower the edge by anything from almost nothing to about 1.2 eV, and no value from this spectrum is corrected for that. If p, d or f levels of Np form a band edge, spin–orbit coupling mixes them, which can brighten a weak or forbidden transition, though not one that parity forbids. r²SCAN misplaces the f levels of Np, so the transitions from or to them are unreliable.", "Spin–orbit coupling, which is left out, splits a partly filled f shell, and may change the gap and this spectrum markedly.", "The onsets share the error of HSE06's gap. We have no test on such magnets, and in our tests on four magnetic dioxides of actinides HSE06 missed the measured gap by 0.3 eV on average.", "Coordinates of k are in the reciprocal axes of the conventional cell.", "The remaining notes are on the crystal's structure and ground state.", "A partly filled 5f shell has several states in r²SCAN, and a calculation can end in one that is up to 0.1 eV per atom above the lowest, with another gap and another ranking of the magnetic orders.", "The ground state's moments on neptunium are the spins alone, without the orbital moments that spin–orbit coupling brings. The real moments on neptunium, and their order, may be quite different, or they may vanish.", "r²SCAN puts the filled 5f levels of neptunium too high and the empty ones too low, so the real gap may be much wider than r²SCAN's, as it was by 1.5 to 2 eV in our tests of three dioxides.", "With spin–orbit coupling a gap in r²SCAN is usually too narrow, so it needn't be nearer the real one than the gap without.", "r²SCAN can choose the wrong magnetic order, or give one to a crystal that really has none."], "caution": "The crystal's structure or ground state is in some doubt; see the notes after the results.", "structure": {"cell": {"a": 6.147, "b": 6.102, "c": 10.575, "beta": 125.37}, "sites": [["Ba", "4e", 0.2545, 0.0153, 0.7499], ["Ca", "2a", 0, 0, 0], ["Np", "2d", 0.5, 0, 0.5], ["O", "4e", 0.1985, 0.0098, 0.2654], ["O", "4e", 0.2806, 0.7164, 0.0346], ["O", "4e", 0.3225, 0.2432, 0.0368]], "relaxed_in": "r²SCAN", "starting_structure": "a calculated one from the Alexandria database"}, "values": {"refractive_index_at_long_wavelengths": 1.95, "electronic_permittivity": 3.8, "refractive_index_at_589_nm": 1.98, "refractive_index_at_589_nm_by_polarisation": {"along b": 1.98, "nearly perpendicular to the ab plane": 1.98, "at 9° from a": 1.99}, "birefringence_at_long_wavelengths": 0.015, "birefringence_at_589_nm": 0.015, "abbe_number": 38, "onset_of_direct_absorption_at_1_per_μm_eV": 5.22, "onset_above_band_gap_eV": 1.0, "onset_of_direct_absorption_at_10_per_μm_eV": 5.31, "direct_absorption_at_589_nm_per_μm": 0, "efficiency_of_an_ideal_solar_cell_0.5_μm_thick_by_direct_absorption_percent": 0.0}, "ground_state": {"method": "r²SCAN", "program": "dft", "energy_above_hull_meV_per_atom": 0, "magnetic_order": "ferromagnetic", "kind_of_order_is_decided_in_this_method": false}, "notes_on_the_results": {"notes": ["Every transition is moved up by 2.09 eV, which makes the least direct gap 4.35 eV, as in HSE06. The band gap in HSE06 is 4.21 eV, and without a phonon or the flip of a spin nothing is absorbed between the two.", "The transition across r²SCAN's least direct gap, at the zone-boundary point k = (0.5, 0, 0), is forbidden or nearly so: its Kane energy 2|p|²/m is under 0.01 eV. The first transition at that point whose mean Kane energy is 1 eV or more lies 2.93 eV higher.", "Direct absorption that is under 1 per μm, but can still matter in a thick piece, begins at the least direct gap of 4.35 eV.", "The polarisations' onsets lie close together: their spread, from where one reaches 1 per μm to where all do, is 0.03 eV.", "Up to 11 eV, the mean ε₂, smoothed by 0.1 eV, has peaks of 3.1 at 5.9 eV, 4.1 at 8.0 eV, 4.1 at 8.6 eV and 5.2 at 10.3 eV.", "The remaining notes are on the crystal's structure and ground state.", "The magnetic order is undecided, since the lowest states are too close to rank with confidence."]}, "run_times": {"this_property": ["HSE06 single point with band energies, 2 runs (20 atoms, 24 k-points, bands at 6 k-points, spin-polarised): 3.1 to 8.6 min each on 16 vCPUs.", "PBEsol+U single point, 2 runs (20 atoms, 8 k-points, spin-polarised): 17 to 19 s each on 4 vCPUs (Intel Xeon).", "PBEsol+U search for the lowest filling of the orbitals (20 atoms, 8 k-points, spin-polarised, light settings): 2.4 min on 4 vCPUs (Intel Xeon).", "r²SCAN single point with independent-particle optics, 2 runs (20 atoms, 108 k-points, spin-polarised): 53 s (1 k-point for the optics, 84 empty bands) and 23 min (121 empty bands, k·p interpolation between the k-points) on 16 vCPUs (Intel Xeon).", "Together these used 9.7 vCPU-hours."]}}